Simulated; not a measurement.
{"formula": "MgCoIr", "space_group": "Imma", "property": "band gap", "method": {"name": "HSE06, without phonons or spin–orbit coupling", "program": "dft", "known_error": "In our tests HSE06 closed several narrow gaps, of up to 0.3 eV, and an optical one of 0.75 eV. A zero can also be false where the real crystal has a lower symmetry."}, "notes": ["The remaining notes are on the crystal's structure and ground state.", "r²SCAN puts the magnetic metals Cr, Fe and Co too low in energy beside many of their compounds, so one that has been made can seem unstable, most of all where that element is among its competing phases.", "r²SCAN can give a metal moments that are too large, or that the real one lacks, and can choose the wrong order."], "values": {"band_gap_eV": 0.0}, "structure": {"cell": {"a": 4.929, "b": 5.309, "c": 6.791}, "sites": [["Mg", "4e", 0, 0.25, 0.6274], ["Co", "4c", 0.25, 0.25, 0.25], ["Ir", "4a", 0, 0, 0]], "relaxed_in": "r²SCAN", "starting_structure": "a calculated one from the Alexandria database"}, "ground_state": {"method": "r²SCAN", "program": "dft", "energy_above_hull_meV_per_atom": 78, "band_gap_eV": 0.0, "band_gap_with_spin_orbit_eV": 0.0, "magnetic_order": "antiferromagnetic"}, "run_times": {"this_property": ["HSE06 single point with band energies (6 atoms, 192 k-points, bands at 6 k-points, spin-polarised): 38 s on 16 vCPUs (AMD EPYC).", "HSE06 single point (6 atoms, 192 k-points, spin-polarised): 42 s on 16 vCPUs (AMD EPYC).", "Together these used 21 vCPU-minutes."]}}